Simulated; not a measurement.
{"step": "Ti(CH3CH(CH2)CH3)Br3* → TiBr3* + CH3CH(CH2)CH3*", "abbreviations": {"CH3CH(CH2)CH3": "isobutyl, C4H9"}, "face": "γ-TiAl(110)", "about": "Part of a network of reactions for the thermal atomic layer deposition of TiAl on itself. The slab was cut from the crystal at rev-vdW-DF2's lattice (a = 2.808, c = 4.064 Å), and is 8.4 Å thick, with its lowest 57% of atoms held and Al outermost. Its indices are those of the usual four-atom cell, whose a is √2 times that one. In rev-vdW-DF2 it had the lowest surface energy, by only 1 to 3%, of 8 endings of 5 low-index faces that aren't polar, each in its smallest cell, at chemical potentials midway between those of the film's equilibria with its two neighbouring solids. In rev-vdW-DF2's tests of this slab with Cl, CO and an adatom, a finer k-mesh than the energies' moved an energy of adsorption by up to 0.02 eV (1.3%), a wider cell (where the site was the same) by 0.02 eV (1.4%), and more held layers by 0.09 eV (6.0%), where the percentages are of those energies' mean size. The film is taken to be this form of the crystal, though it may grow in another, or be amorphous. The clean slab has no moment in rev-vdW-DF2, but r²SCAN+rVV10 has a magnetic state that is 5 meV an atom lower, which isn't used.", "method": "Plane-wave PAW DFT in our DFT code. rev-vdW-DF2 made the structures and vibrations, from starts that learned potentials proposed, and r²SCAN+rVV10, optB88-vdW and RPBE are single points on those structures. optB88-vdW is close kin to rev-vdW-DF2, so their agreement shows little, and RPBE has no dispersion, so it binds large fragments too weakly. A star marks what is adsorbed. Each fragment is alone in its cell on a clean face, where a film that grows is crowded and rough. Energies are electronic, with no zero-point energy unless they say so. The slab is Al48Ti36, with its lowest 48 atoms held, in a cell of 1.37 nm² by 27.5 Å, with a dipole correction. Its k-mesh is 2×2 shifted for structures and 3×3 for energies, which are extrapolated from a Gaussian smearing of 0.2 eV. Each energy had a search for lower electronic states. rev-vdW-DF2's also tested for a magnet, and the other methods have spin only where it found one. Wavenumbers are with the slab held still, so by the reduced mass the stretch of a bond to one of its atoms is too low, by up to about half where that atom is much the lighter. Reactants and products are each at their lowest found, and apart, from runs that aren't among those timed here. Atoms count as bonded within 1.22 times the sum of their covalent radii plus 0.1 Å, and hollows of different stacking aren't told apart.", "search": "The learned potential PET-MAD began 18 scans and 40 guesses with the bonds half made, and refined the lowest, which it also tried at 24 other places. Another learned potential climbed from 32 copies of the lowest tops. DFT tried 3 of the lowest paths, and a lower one may exist. Moves between sites and conformers are taken to be faster than the step. One calculator jumped between all these structures, which is the likely cause of any warning on its trajectory's energy.", "known_errors": ["Against 15 barriers of small molecules on Ru, Rh, Ir and NiAl, derived from measurements (three are those of functionals that match molecular beams, one of them RPBE), the mean absolute error was 0.41 eV (46% of the mean size) in rev-vdW-DF2, 0.50 (55%) in r²SCAN+rVV10, 0.35 (39%) in optB88-vdW and 0.16 (18%) in RPBE. On average rev-vdW-DF2 put the 7 from the gas 0.56 eV (77%) too low, the 5 splittings on the surface 0.29 eV (31%) too low and the 3 recombinations 0.28 eV (22%) too high. In rev-vdW-DF2, 29 differences between them of over 0.2 eV (0.87 on average) were 58% off, and 86% had the right sign. So rev-vdW-DF2 missed our pass mark (0.2 eV and 25%, with differences under 50% off and 85% right in sign). RPBE met it. Trends between faces are barely tested. No measured case had a halogen, a precursor or a large ligand, or was on Mo or a silicide.", "In all 26 whole reactions that were checked against tabulated enthalpies (of metal halides, carbonyls and RuO₄), all four methods put the way from the gaseous precursor to the film too far uphill, by a mean 1.6 to 1.9 eV a molecule (47% to 57% of the mean size). Their spread doesn't show this error, and how it's shared among the steps is unknown.", "A random 162 steps were searched again on PET-MAD alone, about three times as hard and from another seed. In rev-vdW-DF2 its top was over 0.1 eV lower (about 14% of a typical barrier) in 24, and that much higher in 11. Only 10 of the lower ones were converged saddles that lead to the products, and those were at most 0.5 eV lower.", "As a test of the program alone, VASP made r²SCAN+rVV10 single points on the same structures for 1099 steps of smaller fragments without spin. Its barriers differed from our DFT code's by a mean 0.004 eV (0.6% of their mean size), and by at most 0.03."], "outcome": "The top is a saddle that was converged on DFT's forces, with a negative curvature along its mode. DFT relaxations from its two sides gave the structures before and after it. Those could stop at 0.05 eV/Å, so either may be a shelf and no true minimum.", "top_above_the_reactants_eV": {"rev-vdW-DF2": 0.39, "r²SCAN+rVV10": 0.44, "optB88-vdW": 0.37, "RPBE": 0.3, "range": "0.14 eV, 37% of their mean size (0.07 eV without RPBE)"}, "reaction_energy_eV": {"rev-vdW-DF2": 0.22, "r²SCAN+rVV10": 0.31, "optB88-vdW": 0.2, "RPBE": -0.19, "range": "0.50 eV, 217% of their mean size (0.11 eV without RPBE)", "signs": "differ, but only by RPBE's"}, "rates": {"about": "By transition-state theory, at kT/h over the highest in free energy of the top and the two sides, with no tunnelling, diffusion or count of equivalent paths. Where two fragments meet, a constant is per site, and is to be multiplied by both coverages. The adsorbate's atoms vibrate harmonically on a rigid slab, with imaginary modes and those under 50 cm⁻¹ raised to that, which understates the entropy of what is loosely bound.", "°C": [200, 300, 400], "forward": {"rev-vdW-DF2_zero_point_change_to_the_top_eV": -0.01, "rev-vdW-DF2_prefactor_over_the_top_at_300_°C_per_s": "4.6e+12", "log10_rate_constant_per_s": {"rev-vdW-DF2": [8.6, 9.3, 9.8], "r²SCAN+rVV10": [8.1, 8.9, 9.5], "optB88-vdW": [8.8, 9.5, 10.0], "RPBE": [9.6, 10.1, 10.5], "range": [1.5, 1.2, 1.0], "range_without_RPBE": [0.7, 0.6, 0.5]}}, "backward": {"rev-vdW-DF2_zero_point_change_to_the_top_eV": 0.02, "rev-vdW-DF2_prefactor_over_the_top_at_300_°C_per_s": "3.0e+11", "log10_rate_constant_per_s": {"rev-vdW-DF2": [9.4, 9.7, 10.0], "r²SCAN+rVV10": [9.9, 10.2, 10.4], "optB88-vdW": [9.4, 9.8, 10.0], "RPBE": [6.0, 7.0, 7.6], "range": [3.9, 3.2, 2.8], "range_without_RPBE": [0.5, 0.5, 0.4]}}}, "in_rev-vdW-DF2": {"apart": {"Ti(CH3CH(CH2)CH3)Br3*": "Ti to 4 Al and 1 Ti; Br to 1 Al (×3); C to 1 Al", "TiBr3*": "Ti to 4 Al and 1 Ti; Br to 1 Al (×3)", "CH3CH(CH2)CH3*": "C to 1 Al"}, "along_the_path": {"before": {"eV_against_the_top_on_the_structures_mesh": -0.16, "parting_Ti1–C5_Å": 2.42, "bonded": "Ti to 4 Al and 1 Ti; Br to 1 Al (×3); C to 1 Al"}, "top": {"eV_against_the_top_on_the_structures_mesh": 0.0, "parting_Ti1–C5_Å": 3.31, "bonded": "Ti to 4 Al and 1 Ti; Br to 1 Al (×3); C to 1 Al"}, "after": {"eV_against_the_top_on_the_structures_mesh": 0.0, "parting_Ti1–C5_Å": 3.52, "bonded": "Ti to 4 Al and 1 Ti; Br to 1 Al (×3); C to 1 Al"}}, "at_the_top": {"bonds_to_the_slab_Å": {"Ti1–Ti(s)": [2.7], "Ti1–Al(s)": [2.9, 2.91, 2.92, 2.95], "Br2–Al(s)": [2.5], "Br3–Al(s)": [2.57], "Br4–Al(s)": [2.6], "C5–Al(s)": [2.08]}, "own_bonds_Å": {"Ti1–Br2": 2.63, "Ti1–Br3": 2.55, "Ti1–Br4": 2.54, "C5–C8": 1.53, "C8–C10": 1.53, "C8–C14": 1.53}, "bader_charge_e": -1.68, "bader_charges_e": {"Ti1": 1.06, "Br2": -0.71, "Br3": -0.68, "Br4": -0.68, "C5": -0.64, "C8": 0.09, "C10": 0.01, "C14": 0.02}, "work_function_eV": {"clean": 4.29, "with_it": 4.49}, "d_band_centre_of_the_bonded_atoms_when_clean_eV": 1.13, "largest_move_of_a_slab_atom_Å": 0.29, "wavenumbers_cm-1": "17i 34 46 51 56 88 91 93 108 112 119 126 130 158 197 212 224 245 267 288 374 405 510 620 808 896 930 938 985 1029 1124 1147 1183 1283 1298 1341 1358 1377 1429 1434 1445 1451 2856 2869 2911 2927 2964 2969 2989 2994 3005", "structure_Å": "Ti1 0.00 0.00 1.55; Br2 -1.82 1.60 2.57; Br3 1.70 1.57 2.62; Br4 -1.39 -1.88 2.54; C5 2.80 -1.61 2.24; H6 3.33 -0.65 2.40; H7 3.60 -2.35 2.02; C8 2.09 -2.05 3.52; H9 1.19 -1.44 3.70; C10 1.66 -3.52 3.44; H11 2.54 -4.17 3.32; H12 1.12 -3.84 4.34; H13 0.99 -3.69 2.58; C14 3.01 -1.84 4.74; H15 2.52 -2.16 5.67; H16 3.94 -2.42 4.62; H17 3.28 -0.78 4.84; Ti(s) 0.04 -0.05 -1.14; Al(s) 2.14 -1.50 0.27; Al(s) -2.10 -1.47 0.07; Al(s) 2.12 1.37 0.09; Al(s) -2.12 1.34 0.10"}}, "doubts": ["Some of these results are doubtful; see the notes after them."], "notes_on_the_results": {"doubts": ["TiBr3* has a moment, but r²SCAN+rVV10 would make the whole slab a magnet. So that method ran without spin, and its energy includes rev-vdW-DF2's change with spin, of -0.00 eV.", "TiBr3* has a moment in RPBE that differs from rev-vdW-DF2's by over 2 μB, so that energy may include the slab's own magnetism."]}, "run_times": ["a search for a fragment's poses with the learned potential PET-MAD (101 atoms): 392 s on 16 vCPUs (AMD EPYC).", "a search for a step's saddles with the learned potential PET-MAD (101 atoms): 1,257 s on 16 vCPUs (AMD EPYC).", "rev-vdW-DF2 search for a saddle and its ends in our DFT code, with the learned potential PET-MAD choosing the steps, 2 runs (101 atoms): 903 to 1,527 s each on 16 vCPUs (Intel Xeon).", "rev-vdW-DF2 relaxation of a slab in our DFT code (84 atoms): 24 s on 16 vCPUs (AMD EPYC).", "rev-vdW-DF2 single point on a slab in our DFT code, with a search for lower electronic states, 3 runs (84 to 101 atoms): 22 to 889 s each on 16 vCPUs (AMD EPYC, Intel Xeon).", "r²SCAN+rVV10 single point on a slab in our DFT code, with a search for lower electronic states, 2 runs (84 to 101 atoms): 122 to 350 s each on 16 vCPUs (AMD EPYC, Intel Xeon).", "optB88-vdW single point on a slab in our DFT code, with a search for lower electronic states, 2 runs (84 to 101 atoms): 37 to 102 s each on 16 vCPUs (AMD EPYC, Intel Xeon).", "RPBE single point on a slab in our DFT code, with a search for lower electronic states, 2 runs (84 to 101 atoms): 27 to 52 s each on 16 vCPUs (AMD EPYC).", "searches for saddles and their ends with a learned potential, and not DFT (101 atoms): 13 s on one shared H100.", "rev-vdW-DF2 force constants of an adsorbate by finite differences in our DFT code, 3 runs (101 atoms): 799 to 1,388 s each on 16 vCPUs (Intel Xeon)."]}